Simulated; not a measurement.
{"subject": "A step of wet etching: the Ge–Se bond of GeH₂(OH)–SeGeH₃, attacked in water by H₃O⁺ (hydrolysis), with 3 further water molecules", "context": "The cluster is a free molecule that stands for one site of GeSe, with no lattice to hold it. The etchant is met in acid baths. Clusters and etchants are crossed systematically, so this needn't be a workable etch, and one step's rate isn't a film's etch rate.", "cluster_smiles": "[OH][GeH2:1][Se:2][GeH3]", "etchant_smiles": "[OH3+:3]", "numbered_atoms": "1 is the centre, 2 leaves it, and 3 or an atom like it attacks. Protons on N, O, S and halogens are free to move, so the names are of the starting forms.", "total_charge": 1, "method": {"search": "A learned potential (OrbMol-v2), with a correction for the solvent that we fitted to DFT, searched at random for the complexes, intermediates and saddles, with protons passing directly or by way of the other molecules. It kept only paths on which the named etchant breaks the named bond, though a water may bind the centre too, and which leave the cluster's other bonds whole. So an attack by another of the molecules, on another bond or on a capping group may be faster. Most of that search ran on a quicker network that we taught to copy the potential, which then refined the lowest. All structures are closed shells, so no path by way of radicals, or of the solid's own electrons and holes, was searched.", "structures_and_vibrations": "B3LYP-D4 in PySCF, in a C-PCM continuum of water with SMD's radii (but at least 2 Å for metals), then converged the lowest candidates, followed each saddle downhill to both its ends by relaxations in short steps, and gave the vibrations, by differences of its forces. Its basis is def2-SVP on H to F, and def2-TZVP on heavier atoms without the main groups' f functions, with diffuse functions on N, chalcogens and halogens. Every structure, vibration and energy here is from DFT or beyond. ", "energies": "Final energies are single points by PySCF, in the def2-TZVPD basis with density fitting, in SMD's continuum of water at 25 °C, with SMD18's radii for Br and I and at least 2 Å for each metal. Elements past Kr have def2's scalar-relativistic core potentials, and there is no other relativity, no spin–orbit coupling and no counterpoise correction. The second continuum is C-PCM, with 1.2 times the van der Waals radii (1.32 Å for H, and at least 2.4 Å for metals) and no surface tensions. The values in a vacuum are on the same structures. There most ions with two or more negative charges don't bind their last electrons, which only the basis holds in. CCSD(T) is a composite estimate of its basis limit in a vacuum, with ωB97M-V's solvation energy added: Hartree–Fock in quadruple zeta, MP2's correlation extrapolated from triple and quadruple zeta (both by PySCF), and Psi4's DLPNO-CCSD(T) less its local MP2 in triple zeta, with its normal cut-offs, but for a tight one on pairs and looser ones on triples. The bases are jun-cc-pV(n+d)Z for H, B to F and Al to Cl, cc-pwCVnZ for the d block, and aug-cc-pwCVnZ less its highest diffuse shell for the heavier p block, with core potentials from Cu on. The d block's outer cores and the heavier p block's d shells are correlated, and other cores are frozen. On 14 small reactions of ours, the local approximation was 0.014 eV (0.6% of their mean size) from canonical CCSD(T) on average, and at most 0.04 eV (3%), and bound every complex a little too weakly.", "charges_and_bond_orders": "Charges, Wiberg's bond orders (both in intrinsic atomic orbitals) and frontier levels are ωB97M-V's in SMD. Atoms are numbered by their lines in that point's own structure, and angles are in degrees.", "free_energies": "A free energy adds to each method's energy the zero-point and thermal terms of a rigid rotor and harmonic oscillator, with Grimme's free-rotor entropy for soft modes, at 1 mol/L. Each state is the lowest arrangement that was found for it, with no symmetry number or entropy of conformers, so values are for one bond. Changes of conformer and of hydrogen bonds, the moves of protons away from an intermediate's centre or within the reactants' and products' complexes, and a metal's uptake of water are all taken to be fast.", "barriers_and_rates": "The barrier is the largest rise in free energy along the path, from the separate reactants, their complex, or any intermediate that is reached before that rise's top. B3LYP-D4, with estimated thermal terms, judges which minima off the path are so reached. But where such a minimum seemed deep enough to raise the barrier, and its way in lay within about 30 kJ/mol of that top, ωB97M-V at 25 °C settles it for all methods. Every method's barrier is along the path that is lowest by ωB97M-V, which needn't be its own lowest. Rates are Eyring's, with no tunnelling or recrossing. The continuum is that of pure water at 25 °C at every temperature, which is a rough stand-in for a hot or concentrated bath, and its own entropy is counted in the energy. Bringing molecules together costs a gas's entropy here, so a barrier from the separate reactants probably grows too fast with temperature, by roughly 15 kJ/mol in 100 K, and these rates give no reliable activation energy."}, "known_errors": "These calculations missed their check against measurements, in every method. On 31 measured rates of molecules in water, ωB97M-V's barriers are 13 kJ/mol (17%) off on average, which is over a hundredfold in rate. It orders 49 of 53 clearly different pairs of molecules' rates rightly, but its differences are about as far off as the measured ones are large. Against 19 etch rates of Si, Ge and their compounds, each taken as one site's barrier, it's 27 kJ/mol (30%) off, and orders only 16 of 21 clear pairs rightly, so it doesn't predict selectivities. Its 22 activation energies are 30 kJ/mol (51%) too low on average. No molecule tested an oxidation, fluoride's attack on Si, or any bond of Si or Ge but Si–O, and nothing tested HfO₂, ZrO₂, a low-k film or any III–V compound but AlN. H₃O⁺ has to stay beside the bond, and one of its own few waters attacks, so its barrier is probably higher than in a bath. Water's own path also runs in such a bath, so a barrier above water's doesn't mean that this etchant slows the step. In our own tests, three new searches in place of the one, with an earlier and less thorough way of following them up, moved 102 barriers by 4 kJ/mol (6%) on average, 13 of them by over 10, and by at most 26. Converging and vibrating the structures again in a triple-zeta basis on every atom moved 21 smaller cases' barriers by 1.2 kJ/mol (1.4%) on average, and by at most 4. The forces leave out the grid's response. Adding it, on a finer grid, moved 34 structures' free energies by 0.3 kJ/mol on average (0.4% of a typical barrier), and by at most 3.", "separate_reactants": {"about": "The zero of every level is the cluster alone at 1 mol/L, and the etchant together with its waters at 1 mol/L, each in the continuum.", "cluster": {"centre": "Ge2", "centre's_charge": 0.85, "centre's_neighbours": [{"atoms": "Ge2–Se3", "group": "Se(Ge), which leaves", "length_ang": 2.374, "bond_order": 0.98, "charge": -0.39}, {"atoms": "Ge2–O1", "group": "OH", "length_ang": 1.82, "bond_order": 0.74, "charge": -0.89, "hydrogen_bonds_accepted": 0, "angle_from_the_leaving_atom": 110}, {"atoms": "Ge2–H6", "group": "H", "length_ang": 1.532, "bond_order": 0.93, "charge": -0.09, "angle_from_the_leaving_atom": 112}, {"atoms": "Ge2–H7", "group": "H", "length_ang": 1.536, "bond_order": 0.92, "charge": -0.09, "angle_from_the_leaving_atom": 107}], "highest_filled_eV": -8.962, "lowest_empty_eV": 0.893}, "etchant_with_its_waters": {"molecules": "H₃O⁺ + 3 H₂O", "highest_filled_eV": -12.24, "imaginary_modes_counted_as_real_per_cm": ["30i"]}}, "mechanism": "associative: the centre takes a new group, and the bond breaks afterwards", "lowest_path_found": [{"point": "the reactants' complex", "molecules": "Ge₂SeH₇O⁺ + 4 H₂O", "free_energy_at_25_C_kJ_per_mol": {"ωB97M-V": 25.8, "PBE0-D3(BJ)": 18.6, "r²SCAN-D4": 23.0, "LC-ωPBE-D3(BJ)": 25.8, "ωB97M-V in C-PCM": 35.7}, "energy_without_thermal_terms_by_ωB97M-V_kJ_per_mol": -42.5, "centre": "Ge2", "centre's_charge": 0.83, "centre's_neighbours": [{"atoms": "Ge2–Se3", "group": "Se(Ge), which leaves", "length_ang": 2.351, "bond_order": 1.04, "charge": -0.32}, {"atoms": "Ge2–O1", "group": "OH₂", "length_ang": 1.89, "bond_order": 0.59, "charge": -0.7, "hydrogen_bonds_accepted": 0, "angle_from_the_leaving_atom": 110}, {"atoms": "Ge2–H10", "group": "H", "length_ang": 1.527, "bond_order": 0.94, "charge": -0.06, "angle_from_the_leaving_atom": 113}, {"atoms": "Ge2–H11", "group": "H", "length_ang": 1.526, "bond_order": 0.95, "charge": -0.05, "angle_from_the_leaving_atom": 110}]}, {"point": "saddle 1", "what": "Between the two ends of its descents, H9 moves from O1 to O6, H16 moves from O8 to O5, H19 moves from O6 to O8 and H23 moves from O5 to Se3.", "unstable_mode_per_cm": "37i", "that_mode_mostly_changes": ["O5–H23"], "free_energy_at_25_C_kJ_per_mol": {"ωB97M-V": 99.7, "PBE0-D3(BJ)": 97.4, "r²SCAN-D4": 99.1, "LC-ωPBE-D3(BJ)": 100.3, "ωB97M-V in C-PCM": 128.5}, "energy_without_thermal_terms_by_ωB97M-V_kJ_per_mol": 36.5, "centre": "Ge2", "centre's_charge": 0.93, "centre's_neighbours": [{"atoms": "Ge2–Se3", "group": "SeH(Ge), which leaves", "length_ang": 2.482, "bond_order": 0.78, "charge": 0.11}, {"atoms": "Ge2–O1", "group": "OH", "length_ang": 1.786, "bond_order": 0.82, "charge": -0.84, "hydrogen_bonds_accepted": 1, "angle_from_the_leaving_atom": 107}, {"atoms": "Ge2–H10", "group": "H", "length_ang": 1.524, "bond_order": 0.94, "charge": -0.05, "angle_from_the_leaving_atom": 105}, {"atoms": "Ge2–H11", "group": "H", "length_ang": 1.528, "bond_order": 0.93, "charge": -0.06, "angle_from_the_leaving_atom": 104}], "other_changing_bonds": [{"atoms": "O5–H23", "length_ang": 2.336, "bond_order": 0}]}, {"point": "intermediate 1", "what": "an intermediate with the bond whole", "molecules": "Ge₂SeH₇O⁺ + 4 H₂O", "free_energy_at_25_C_kJ_per_mol": {"ωB97M-V": 93.5, "PBE0-D3(BJ)": 92.3, "r²SCAN-D4": 93.3, "LC-ωPBE-D3(BJ)": 94.2, "ωB97M-V in C-PCM": 121.6}, "energy_without_thermal_terms_by_ωB97M-V_kJ_per_mol": 37.9, "centre": "Ge2", "centre's_charge": 0.93, "centre's_neighbours": [{"atoms": "Ge2–Se3", "group": "SeH(Ge), which leaves", "length_ang": 2.486, "bond_order": 0.78, "charge": 0.12}, {"atoms": "Ge2–O1", "group": "OH", "length_ang": 1.785, "bond_order": 0.82, "charge": -0.84, "hydrogen_bonds_accepted": 1, "angle_from_the_leaving_atom": 106}, {"atoms": "Ge2–H10", "group": "H", "length_ang": 1.524, "bond_order": 0.94, "charge": -0.05, "angle_from_the_leaving_atom": 105}, {"atoms": "Ge2–H11", "group": "H", "length_ang": 1.528, "bond_order": 0.93, "charge": -0.06, "angle_from_the_leaving_atom": 104}], "imaginary_modes_counted_as_real_per_cm": ["4i"]}, {"point": "saddle 2", "what": "Between the two ends of its descents, Ge2–O6 forms.", "unstable_mode_per_cm": "20i", "that_mode_mostly_changes": ["Ge2–O6"], "free_energy_at_25_C_kJ_per_mol": {"ωB97M-V": 99.6, "PBE0-D3(BJ)": 101.2, "r²SCAN-D4": 100.0, "LC-ωPBE-D3(BJ)": 102.1, "ωB97M-V in C-PCM": 123.3}, "energy_without_thermal_terms_by_ωB97M-V_kJ_per_mol": 42.1, "centre": "Ge2", "centre's_charge": 0.92, "centre's_neighbours": [{"atoms": "Ge2–Se3", "group": "SeH(Ge), which leaves", "length_ang": 2.492, "bond_order": 0.76, "charge": 0.11}, {"atoms": "Ge2–O1", "group": "OH", "length_ang": 1.788, "bond_order": 0.81, "charge": -0.84, "hydrogen_bonds_accepted": 1, "angle_from_the_leaving_atom": 101}, {"atoms": "Ge2–O6", "group": "OH₂", "length_ang": 3.213, "bond_order": 0, "charge": -0.78, "hydrogen_bonds_accepted": 1, "angle_from_the_leaving_atom": 176}, {"atoms": "Ge2–H10", "group": "H", "length_ang": 1.523, "bond_order": 0.94, "charge": -0.04, "angle_from_the_leaving_atom": 104}, {"atoms": "Ge2–H11", "group": "H", "length_ang": 1.524, "bond_order": 0.92, "charge": -0.07, "angle_from_the_leaving_atom": 105}]}, {"point": "intermediate 2", "what": "an adduct", "molecules": "Ge₂SeH₉O₂⁺ + 3 H₂O", "free_energy_at_25_C_kJ_per_mol": {"ωB97M-V": 76.2, "PBE0-D3(BJ)": 79.4, "r²SCAN-D4": 77.4, "LC-ωPBE-D3(BJ)": 77.7, "ωB97M-V in C-PCM": 89.4}, "energy_without_thermal_terms_by_ωB97M-V_kJ_per_mol": 14.5, "centre": "Ge2", "centre's_charge": 1.09, "centre's_neighbours": [{"atoms": "Ge2–Se3", "group": "SeH(Ge), which leaves", "length_ang": 2.963, "bond_order": 0.29, "charge": -0.13}, {"atoms": "Ge2–O1", "group": "OH", "length_ang": 1.807, "bond_order": 0.75, "charge": -0.83, "hydrogen_bonds_accepted": 1, "angle_from_the_leaving_atom": 87}, {"atoms": "Ge2–O7", "group": "OH₂", "length_ang": 1.977, "bond_order": 0.47, "charge": -0.69, "hydrogen_bonds_accepted": 0, "angle_from_the_leaving_atom": 178}, {"atoms": "Ge2–H10", "group": "H", "length_ang": 1.516, "bond_order": 0.92, "charge": -0.07, "angle_from_the_leaving_atom": 84}, {"atoms": "Ge2–H11", "group": "H", "length_ang": 1.519, "bond_order": 0.92, "charge": -0.06, "angle_from_the_leaving_atom": 85}]}, {"point": "saddle 3", "what": "Between the two ends of its descents, Ge2–Se3 breaks and H21 moves from O7 to O6.", "unstable_mode_per_cm": "438i", "that_mode_mostly_changes": ["O6–H21", "O7–H21"], "free_energy_at_25_C_kJ_per_mol": {"ωB97M-V": 68.4, "PBE0-D3(BJ)": 70.6, "r²SCAN-D4": 66.8, "LC-ωPBE-D3(BJ)": 67.1, "ωB97M-V in C-PCM": 79.7}, "energy_without_thermal_terms_by_ωB97M-V_kJ_per_mol": 15.0, "note": "By ωB97M-V, with the thermal terms, it lies under a neighbouring minimum, and so is no barrier from that side.", "centre": "Ge2", "centre's_charge": 1.14, "centre's_neighbours": [{"atoms": "Ge2–Se3", "group": "SeH(Ge), which leaves", "length_ang": 3.256, "bond_order": 0.16, "charge": -0.2}, {"atoms": "Ge2–O1", "group": "OH", "length_ang": 1.808, "bond_order": 0.74, "charge": -0.83, "hydrogen_bonds_accepted": 1, "angle_from_the_leaving_atom": 82}, {"atoms": "Ge2–O7", "group": "OH₂", "length_ang": 1.894, "bond_order": 0.58, "charge": -0.72, "hydrogen_bonds_accepted": 0, "angle_from_the_leaving_atom": 175}, {"atoms": "Ge2–H10", "group": "H", "length_ang": 1.517, "bond_order": 0.92, "charge": -0.08, "angle_from_the_leaving_atom": 77}, {"atoms": "Ge2–H11", "group": "H", "length_ang": 1.521, "bond_order": 0.93, "charge": -0.07, "angle_from_the_leaving_atom": 81}], "other_changing_bonds": [{"atoms": "O6–H21", "length_ang": 1.252, "bond_order": 0.38}, {"atoms": "O7–H21", "length_ang": 1.167, "bond_order": 0.46}]}, {"point": "the products' complex", "molecules": "GeH₄O₂ + GeSeH₄ + H₃O⁺ + 2 H₂O", "free_energy_at_25_C_kJ_per_mol": {"ωB97M-V": 55.5, "PBE0-D3(BJ)": 56.2, "r²SCAN-D4": 53.0, "LC-ωPBE-D3(BJ)": 53.6, "ωB97M-V in C-PCM": 74.7}, "energy_without_thermal_terms_by_ωB97M-V_kJ_per_mol": -6.5, "centre": "Ge2", "centre's_charge": 1.18, "centre's_neighbours": [{"atoms": "Ge2–Se3", "group": "SeH(Ge), which leaves", "length_ang": 4.275, "bond_order": 0, "charge": -0.23}, {"atoms": "Ge2–O1", "group": "OH", "length_ang": 1.817, "bond_order": 0.73, "charge": -0.83, "hydrogen_bonds_accepted": 1}, {"atoms": "Ge2–O7", "group": "OH", "length_ang": 1.823, "bond_order": 0.72, "charge": -0.81, "hydrogen_bonds_accepted": 1}, {"atoms": "Ge2–H10", "group": "H", "length_ang": 1.523, "bond_order": 0.94, "charge": -0.08}, {"atoms": "Ge2–H11", "group": "H", "length_ang": 1.527, "bond_order": 0.92, "charge": -0.09}]}], "barrier": {"at_25_C_kJ_per_mol": {"ωB97M-V": 99.7, "PBE0-D3(BJ)": 101.2, "r²SCAN-D4": 100.0, "LC-ωPBE-D3(BJ)": 102.1, "ωB97M-V in C-PCM": 128.5}, "range_over_the_methods_kJ_per_mol": 28.8, "that_range_as_percent_of_ωB97M-V's_barrier": 29, "by_ωB97M-V_it_runs": "from the separate reactants to saddle 1", "its_parts_by_ωB97M-V_kJ_per_mol": {"energy_in_a_vacuum": 34.0, "the_continuum": 2.5, "zero_point_energy": 3.6, "thermal_enthalpy": -3.5, "minus_T_times_entropy": 63.1}, "the_same_rise_by_the_structures'_B3LYP-D4_kJ_per_mol": 86.0}, "rates": [{"celsius": 25, "barrier_by_ωB97M-V_kJ_per_mol": 99.7, "log10_of_the_rate_per_second_with_1_mol_per_L_of_etchant": {"ωB97M-V": -4.7, "PBE0-D3(BJ)": -4.9, "r²SCAN-D4": -4.7, "LC-ωPBE-D3(BJ)": -5.1, "ωB97M-V in C-PCM": -9.7}, "log10_of_the_dilute_rate_constant_from_the_separate_reactants_by_ωB97M-V_L_per_mol_s": -4.7}, {"celsius": 80, "barrier_by_ωB97M-V_kJ_per_mol": 111.0, "log10_of_the_rate_per_second_with_1_mol_per_L_of_etchant": {"ωB97M-V": -3.6, "PBE0-D3(BJ)": -3.7, "r²SCAN-D4": -3.5, "LC-ωPBE-D3(BJ)": -3.8, "ωB97M-V in C-PCM": -7.8}}, {"celsius": 160, "barrier_by_ωB97M-V_kJ_per_mol": 127.2, "log10_of_the_rate_per_second_with_1_mol_per_L_of_etchant": {"ωB97M-V": -2.4, "PBE0-D3(BJ)": -2.4, "r²SCAN-D4": -2.3, "LC-ωPBE-D3(BJ)": -2.5, "ωB97M-V in C-PCM": -5.9}}], "another_path": {"mechanism": "associative: the centre takes a new group, and the bond breaks afterwards", "points": ["the reactants' complex", {"point": "saddle 4", "what": "Between the two ends of its descents, Ge2–O8 forms, H16 moves from O7 to O5 and H17 moves from O5 to Se3.", "unstable_mode_per_cm": "307i", "that_mode_mostly_changes": ["O5–H17", "Se3–H17"], "free_energy_at_25_C_kJ_per_mol": {"ωB97M-V": 103.1, "PBE0-D3(BJ)": 97.4, "r²SCAN-D4": 93.4, "LC-ωPBE-D3(BJ)": 102.7, "ωB97M-V in C-PCM": 117.2}, "energy_without_thermal_terms_by_ωB97M-V_kJ_per_mol": 51.4, "centre": "Ge2", "centre's_charge": 0.9, "centre's_neighbours": [{"atoms": "Ge2–Se3", "group": "SeH(Ge), which leaves", "length_ang": 2.484, "bond_order": 0.77, "charge": -0.07}, {"atoms": "Ge2–O1", "group": "OH", "length_ang": 1.796, "bond_order": 0.79, "charge": -0.84, "hydrogen_bonds_accepted": 1, "angle_from_the_leaving_atom": 105}, {"atoms": "Ge2–O8", "group": "OH₂", "length_ang": 2.839, "bond_order": 0.07, "charge": -0.78, "hydrogen_bonds_accepted": 0, "angle_from_the_leaving_atom": 175}, {"atoms": "Ge2–H10", "group": "H", "length_ang": 1.521, "bond_order": 0.94, "charge": -0.06, "angle_from_the_leaving_atom": 104}, {"atoms": "Ge2–H11", "group": "H", "length_ang": 1.526, "bond_order": 0.93, "charge": -0.07, "angle_from_the_leaving_atom": 102}], "other_changing_bonds": [{"atoms": "Se3–H17", "length_ang": 1.596, "bond_order": 0.72}, {"atoms": "O5–H17", "length_ang": 1.483, "bond_order": 0.22}], "other_imaginary_modes_counted_as_real_per_cm": ["101i"]}, "intermediate 2", "saddle 3", "the products' complex"], "barrier_at_25_C_kJ_per_mol": {"ωB97M-V": 103.1, "PBE0-D3(BJ)": 97.4, "r²SCAN-D4": 93.4, "LC-ωPBE-D3(BJ)": 102.7, "ωB97M-V in C-PCM": 117.2}}, "net_reaction": {"about": "That bond's reaction with the neutral reagent, between separate molecules in the continuum with no explicit water, each at 1 mol/L but for water, which is pure. Against eight measured equilibria, ωB97M-V's net reactions are 28 kJ/mol (109%) too favourable for the four in which HF replaces a borate's OH, and 6 (47%) off on average for the rest.", "smiles": "O + [OH][GeH2][Se][GeH3] >> [GeH3][SeH] + [OH][GeH2][OH]", "free_energy_at_25_C_kJ_per_mol": {"ωB97M-V": 15.0, "PBE0-D3(BJ)": 24.8, "r²SCAN-D4": 16.7, "LC-ωPBE-D3(BJ)": 17.6, "CCSD(T)": 19.9, "ωB97M-V in C-PCM": 14.6}, "energy_without_thermal_terms_by_ωB97M-V_kJ_per_mol": 36.2}, "other_saddles_or_held_points": {"about": "These are the structures' own B3LYP-D4 energies, with no thermal terms, above the reactants' complex. None is on the paths above.", "list": [{"between": ["the reactants' complex", "the products' complex"], "is_a_saddle": true, "energy_kJ_per_mol": 99.9, "changing_bonds_ang": ["O–H 1.36", "Ge–Se 3.37", "O–H 1.30", "O–H 1.09", "O–H 1.13"]}]}, "starts_in_the_search": 9266, "doubts": ["Some of these results are doubtful; see the notes after them."], "series": ["GeH₂(OH) bound to a chalcogen, in which what changes is the group that leaves", "GeH₂(OH)–SeGeH₃ with each etchant"], "structures_ang": {"the separate cluster": ["O 1.783 1.287 0.735", "Ge 0.086 1.585 0.146", "Se -1.373 -0.110 0.942", "Ge -0.635 -1.873 -0.509", "H 1.839 1.343 1.703", "H 0.239 1.525 -1.377", "H -0.419 2.917 0.719", "H -1.624 -3.022 -0.267", "H 0.798 -2.283 -0.131", "H -0.694 -1.369 -1.960"], "the reactants' complex": ["O 1.103 0.625 1.457", "Ge -0.231 1.948 1.666", "Se -1.629 1.974 -0.224", "Ge -2.887 -0.034 0.238", "O 2.622 0.982 -0.558", "O 0.586 0.300 -2.230", "O 0.310 -1.770 1.340", "O 0.332 -2.292 -1.299", "H 1.751 0.763 0.664", "H -0.931 1.459 2.932", "H 0.595 3.230 1.727", "H -4.357 0.326 -0.016", "H -2.626 -0.414 1.703", "H -2.398 -1.120 -0.729", "H 0.518 0.527 -3.171", "H 3.354 0.347 -0.600", "H 2.007 0.733 -1.292", "H 0.435 -1.403 -1.714", "H -0.116 0.818 -1.781", "H 0.757 -0.361 1.423", "H -0.607 -1.846 1.649", "H 1.125 -2.786 -1.556", "H 0.288 -2.008 0.371"], "saddle 1": ["O 0.234 1.541 -1.340", "Ge 1.949 1.467 -0.849", "Se 2.169 -0.447 0.715", "Ge 1.101 0.519 2.718", "O -0.512 -2.402 -1.086", "O -1.882 1.290 0.381", "O -0.358 -0.476 -2.980", "O -1.922 -1.368 0.992", "H -1.088 1.430 -0.191", "H 2.263 2.703 -0.014", "H 2.852 1.087 -2.022", "H 2.311 0.823 3.602", "H 0.349 1.761 2.245", "H 0.215 -0.616 3.231", "H -0.476 -1.223 -2.337", "H -1.069 -2.084 -0.327", "H -0.865 -3.272 -1.325", "H -1.714 1.821 1.174", "H -1.902 -0.391 0.816", "H 0.002 0.816 -1.992", "H -1.218 -0.371 -3.414", "H -1.402 -1.485 1.801", "H 0.962 -1.124 0.200"], "intermediate 1": ["O 1.053 0.840 1.528", "Ge -0.164 2.142 1.423", "Se -1.686 1.519 -0.440", "Ge -3.092 -0.149 0.711", "O 2.822 1.045 -0.450", "O 1.451 -0.007 -2.539", "O 0.305 -1.781 1.221", "O -0.157 -1.934 -1.463", "H 1.745 0.920 0.807", "H -1.029 2.099 2.677", "H 0.458 3.461 0.966", "H -4.376 0.640 0.967", "H -2.334 -0.532 1.981", "H -3.228 -1.268 -0.321", "H 2.008 -0.414 -3.219", "H 3.616 0.510 -0.300", "H 2.372 0.636 -1.236", "H 0.884 -0.743 -2.191", "H -0.746 0.530 -1.001", "H 0.533 -0.832 1.382", "H -0.509 -1.929 1.727", "H 0.080 -2.830 -1.747", "H -0.006 -1.924 -0.482"], "saddle 2": ["O -0.588 -0.976 -0.766", "Ge -0.735 0.771 -1.115", "Se -3.135 1.179 -0.582", "Ge -3.045 0.747 1.846", "O 1.367 -2.111 -2.320", "O 2.413 0.322 -1.574", "O 2.582 0.148 1.158", "O 0.338 -1.295 1.722", "H -0.308 -1.131 0.182", "H -0.643 0.986 -2.619", "H 0.044 1.645 -0.138", "H -1.686 1.276 2.307", "H -3.184 -0.773 1.916", "H -4.249 1.523 2.378", "H 1.752 -2.875 -1.864", "H -2.972 2.641 -0.447", "H 0.602 -1.835 -1.759", "H 3.217 0.584 -2.048", "H 2.182 -0.576 -1.916", "H 2.554 0.246 0.173", "H 2.542 1.054 1.501", "H -0.205 -0.809 2.361", "H 1.156 -0.745 1.604"], "intermediate 2": ["O 1.620 0.336 0.978", "Ge 1.271 1.030 -0.653", "Se 2.180 -1.562 -1.766", "Ge 0.102 -2.754 -1.486", "O -0.417 -1.196 2.003", "O -1.755 2.590 0.990", "O 0.590 2.740 0.069", "O -2.457 0.017 0.672", "H 2.455 -0.160 0.992", "H -0.074 0.634 -1.231", "H 2.471 1.608 -1.383", "H 0.245 -3.452 -0.127", "H -0.016 -3.757 -2.641", "H -1.038 -1.727 -1.492", "H -2.044 1.639 0.883", "H -0.277 -2.105 1.699", "H 0.355 -0.690 1.651", "H 1.880 -1.158 -3.152", "H -1.802 2.772 1.942", "H 1.180 3.208 0.686", "H -0.365 2.701 0.493", "H -1.737 -0.484 1.135", "H -2.366 -0.230 -0.262"], "saddle 3": ["O 1.627 0.306 0.948", "Ge 1.256 1.148 -0.608", "Se 2.254 -1.686 -1.861", "Ge 0.136 -2.751 -1.474", "O -0.433 -1.166 2.001", "O -1.735 2.574 0.986", "O 0.521 2.729 0.131", "O -2.429 0.079 0.668", "H 2.424 -0.244 0.882", "H 0.005 0.631 -1.295", "H 2.503 1.641 -1.325", "H 0.292 -3.425 -0.104", "H -0.105 -3.780 -2.588", "H -0.964 -1.678 -1.454", "H -2.028 1.607 0.869", "H -0.313 -2.083 1.711", "H 0.346 -0.680 1.635", "H 1.915 -1.274 -3.236", "H -1.764 2.757 1.940", "H 1.105 3.234 0.723", "H -0.556 2.670 0.579", "H -1.723 -0.442 1.140", "H -2.336 -0.168 -0.266"], "the products' complex": ["O 2.207 0.879 0.720", "Ge 1.015 2.122 1.299", "Se -1.618 1.694 -2.042", "Ge 0.221 0.221 -2.503", "O -2.327 -2.020 -0.305", "O 1.602 -1.700 1.315", "O -0.646 1.382 1.170", "O -0.859 -1.124 1.637", "H 2.362 0.934 -0.238", "H 1.273 2.252 2.794", "H 1.073 3.343 0.384", "H 0.060 -0.355 -3.918", "H 0.255 -0.889 -1.445", "H 1.457 1.128 -2.402", "H 2.055 -1.968 2.131", "H -2.302 -1.358 -1.016", "H -1.974 -2.830 -0.708", "H -2.639 0.636 -2.150", "H 0.117 -1.447 1.532", "H 1.922 -0.780 1.120", "H -1.029 1.500 0.269", "H -1.412 -1.510 0.872", "H -0.812 -0.107 1.484"], "saddle 4": ["O -0.008 -0.909 1.037", "Ge -0.259 -1.516 -0.635", "Se -0.583 0.526 -2.013", "Ge 1.752 1.135 -2.332", "O -0.875 2.369 0.433", "O -2.233 0.400 1.918", "O 1.375 1.417 1.475", "O 0.093 -3.969 0.751", "H -0.850 -0.526 1.400", "H 1.042 -2.106 -1.157", "H -1.597 -2.227 -0.808", "H 2.115 0.595 -3.719", "H 2.548 0.468 -1.206", "H 1.762 2.664 -2.257", "H -0.899 3.310 0.192", "H 0.019 2.189 0.847", "H -0.784 1.515 -0.777", "H -3.055 0.097 1.503", "H -1.990 1.217 1.435", "H 2.135 1.506 0.880", "H 1.021 0.510 1.304", "H -0.506 -3.956 1.514", "H -0.224 -4.711 0.213"]}, "notes_on_the_results": {"doubts": ["For saddle 2: the surface is so flat that the vibrations don't confirm it as a saddle.", "For saddle 4: a further imaginary mode of 101i cm⁻¹ remained, though it was pushed along that mode and relaxed again."]}, "run_times": ["search by a learned potential (OrbMol-v2) plus a model of solvation, 2 runs (13 to 23 atoms): 310 to 979 s each on 16 vCPUs (AMD EPYC).", "convergence of saddles, with the descents to their ends, by B3LYP-D4 in C-PCM water, in PySCF, 6 runs (23 atoms): 459 to 1,035 s each on 8 vCPUs (AMD EPYC, Intel Xeon).", "relaxation of the lowest candidates by B3LYP-D4 in C-PCM water, in PySCF, 5 runs (23 atoms): 39 to 645 s each on 8 vCPUs (AMD EPYC).", "vibrations by B3LYP-D4 in C-PCM water, in PySCF, 8 runs (23 atoms): 573 to 968 s each on 16 vCPUs (AMD EPYC, Intel Xeon).", "def2-TZVPD single points in PySCF, in four functionals in SMD water, and in ωB97M-V also in C-PCM and a vacuum, 14 runs (3 to 23 atoms): 18 to 894 s each on 4 vCPUs (AMD EPYC, Intel Xeon).", "search by a learned potential (OrbMol-v2) plus a model of solvation, 4 runs (3 to 10 atoms): 10 to 190 s each on 4 vCPUs (AMD EPYC).", "relaxation of the lowest candidates by B3LYP-D4 in C-PCM water, in PySCF, 5 runs (3 to 13 atoms): 14 to 201 s each on 4 vCPUs (AMD EPYC, Intel Xeon).", "vibrations by B3LYP-D4 in C-PCM water, in PySCF, 5 runs (3 to 13 atoms): 7 to 227 s each on 4 vCPUs (AMD EPYC, Intel Xeon)."]}